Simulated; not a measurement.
{"formula": "TmB2C2", "space_group": "P4/mbm", "property": "Seebeck coefficient against doping and temperature", "of": {"carriers": "electrons"}, "method": {"name": "Boltzmann equation at a constant relaxation time, on HSE06's bands without spin–orbit coupling, as our own script fitted them to its levels and r²SCAN's", "program": "Our DFT code and BoltzTraP2 26.3.1", "known_error": "In our tests on five undoped semimetals at 300 K, it had the wrong sign in two, and missed the measured coefficients by 8 to 79 μV/K, while it gave another, Fe₂VAl, a false gap of about 1 eV. In later tests with our DFT code on ScAs and WSi₂, whose bands overlap by over 1 eV, it had the right signs, and missed their small coefficients by up to 7 μV/K. Our only test on a doped crystal whose bands overlap by over 0.1 eV in r²SCAN was Cu₃SbSe₄, which is really a semiconductor, and there it missed measured coefficients by up to 370 μV/K. Those tests were with spin–orbit coupling."}, "notes": ["Each mass is that of one parabolic band with as many electrons and the same conductivity or Seebeck coefficient. Those are of the electrons alone, and count the undoped crystal's own among them.", "The values without an axis are for grains of all orientations side by side.", "While one sign of carrier conducts, the coefficient depends on how the relaxation time changes with energy, and not on its length. The second set of values has scattering in proportion to the density of states, which in doped crystals missed measurements by more, nearly always falling short, and sometimes had the wrong sign. Among undoped semimetals it had the measured sign in CoSi, NbP, NbAs, TaAs and ScAs, but on r²SCAN's bands not in Fe₂VAl.", "Doping only moves the Fermi level in the static crystal's bands, which is crude at 10²¹ per cm³. Phonon drag and polarons are left out, and whether the crystal can be so doped or so heated isn't calculated.", "The remaining notes are on the crystal's structure and ground state.", "Tm is calculated as trivalent, with its 4f electrons held in the core, so their moment and levels are left out. Its PAW file is pslibrary's, regenerated with an added f projector that was set by agreement with VASP."], "caution": "Some of these results are doubtful; see the notes after them.", "values": {"seebeck_coefficient_microvolt_per_K": null}, "structure": {"cell": {"a": 5.309, "c": 3.472}, "sites": [["Tm", "2a", 0, 0, 0], ["B", "4h", 0.1359, 0.6359, 0.5], ["C", "4h", 0.3373, 0.8373, 0.5]], "relaxed_in": "r²SCAN", "starting_structure": "a measured one from the Crystallography Open Database"}, "ground_state": {"method": "r²SCAN", "program": "our DFT code", "energy_above_hull_meV_per_atom": 0, "magnetic_order_without_4f_moments": "none"}, "notes_on_the_results": {"notes": ["The interpolation misses further points by about 16 meV, which is more than our check allows. So the figures are only a guide, and aren't counted as this crystal's values.", "The bands are r²SCAN's, corrected by a fit to HSE06's own levels at 64 k-points. Near the edges the fit misses a point that is left out of it by about 1 meV, on average.", "The bands have an overlap of 2.85 eV, against an overlap of 2.54 eV in r²SCAN. A narrow gap or an overlap can change much with the method, and these results with it. The 4f electrons of Tm are held in the core. That leaves out their moments, which would scatter the carriers, and their levels, which may lie in the gap and trap them.", "Within 0.3 eV of their bottom, the conduction bands have minima at R (2 valleys). Valleys with a barrier of under 15 meV between them count as one.", "These bands leave out spin–orbit coupling, which our DFT code can't give with the PAW files that we made to hold 4f in the core. It would change the coefficient wherever it splits or moves a band's edge. In VASP's r²SCAN, the bands have an overlap of 2.54 eV with it, and an overlap of 2.56 eV without.", "BoltzTraP2 interpolated the bands from 810 k-points that symmetry leaves distinct, and misses further points in and around the overlap by about 16 meV.", "If the real crystal has a gap, even HSE06 may leave it too narrow or closed, since the structure was relaxed without one, which can move the bonds that set it.", "The undoped crystal's own electrons and holes change the coefficient by 10 μV/K or more up to 10²⁰ per cm³ at 300 K, up to 10²¹ at 600 K and up to 10²¹ at 900 K, and the second set's often at heavier doping and lower temperature too. Those values hang on the overlap, and on giving electrons and holes the same relaxation time.", "The undoped values hang on the overlap, and the coefficient above all on the assumption that electrons and holes have the same relaxation time. At 600 and 900 K the two sets disagree even in its sign, so the bands alone don't settle it.", "The highest power factor is sought among the dopings of 10¹⁷ to 10²¹ per cm³ that give the coefficient the carriers' own sign, and leave the Fermi level within 0.5 eV of the overlap. At 300, 600 and 900 K it is still rising at one of those limits. At 300, 600 and 900 K its coefficient is under 100 μV/K in size, so the carriers' own conduction of heat would leave a poor thermoelectric."]}, "run_times": {"this_property": ["Our DFT code, r²SCAN single point with band energies, 4 runs (10 atoms, 504 k-points): from 9 s (bands at 27 k-points) to 11 s (bands at 16 k-points) on 4 vCPUs (AMD EPYC), summing to 41 s.", "Our DFT code, r²SCAN single point with band energies, 3 runs (10 atoms, 504 k-points): from 6 s (bands at 263 k-points) to 7 s (bands at 266 k-points) on 16 vCPUs (AMD EPYC), summing to 19 s.", "Gaussian-process model of a hybrid's correction to the bands, 3 runs: 1 to 2 s each on 4 vCPUs (AMD EPYC), summing to 4 s.", "Our DFT code, HSE06 single point with band energies, 2 runs (10 atoms, 64 k-points, light settings): 92 s (bands at 20 k-points) and 2.3 min (bands at 28 k-points) on 16 vCPUs (AMD EPYC).", "BoltzTraP2, band interpolation and Boltzmann transport (10 atoms, 9 bands, 810 irreducible k-points): 31 s on 4 vCPUs (AMD EPYC).", "BoltzTraP2, band interpolation and search for valleys (10 atoms, 9 bands, 810 irreducible k-points): 25 s on 4 vCPUs (AMD EPYC).", "Together these used 73 vCPU-minutes."]}}